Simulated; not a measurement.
{"formula": "Cu6TaNbTe8", "space_group": "P-4m2", "property": "large polarons", "method": {"name": "r²SCAN+rVV10, by Fröhlich's model and Feynman's solution of it, from the band masses, the Born charges and the vibrations at Γ, with the response to a field in r²SCAN", "program": "dft", "known_error": "In our tests on six simple semiconductors and halides, the electrons' coupling lay within 20% of the value that follows from measurements in five (listed by Devreese, arXiv:cond-mat/0004497) and was half of it in CuCl (whose measured phonon we took from memory), and holes, edges of d or f bands and compounds of Pb, Bi or Po weren't tested."}, "notes": ["Spin–orbit coupling is left out. Where an edge is made of the levels of Ta or Te, other than s levels, it can change that carrier's mass severalfold, and the other values change with the mass.", "Masses are in electron masses, at the polar phonons' energy from each band edge, and α is the Fröhlich coupling. The model leaves out short-range forces, which can trap a carrier whatever its α.", "The remaining notes are on the crystal's structure and ground state.", "r²SCAN+rVV10 puts Cu's and Ag's filled d levels too high, so such a compound's gap is typically 0.6 to 1.1 eV too narrow, and can close."], "caution": "Some of these results are doubtful; see the notes after them.", "structure": {"cell": {"a": 8.347, "c": 5.902}, "sites": [["Cu", "1a", 0, 0, 0], ["Cu", "1b", 0.5, 0.5, 0], ["Cu", "4i", 0.2504, 0.2504, 0.5], ["Ta", "1c", 0.5, 0.5, 0.5], ["Nb", "1d", 0, 0, 0.5], ["Te", "4j", 0.2594, 0, 0.2408], ["Te", "4k", 0.2407, 0.5, 0.2405]], "relaxed_in": "r²SCAN+rVV10", "starting_structure": "a calculated one from the Materials Project"}, "values": {"electron_frohlich_coupling": null, "electron_polaron_binding_meV": null, "electron_polaron_mass_m_e": null, "hole_frohlich_coupling": 0.077, "hole_polaron_binding_meV": 1.4, "hole_polaron_mass_m_e": 0.54, "mean_longitudinal_polar_phonon_meV": 18}, "ground_state": {"method": "r²SCAN+rVV10", "program": "dft", "energy_above_hull_meV_per_atom": 0, "magnetic_order": "none"}, "notes_on_the_results": {"notes": ["ε∞ is 9.15 and ε₀ is 9.49, and 1/ε∞ − 1/ε₀, as a mean over directions, is 0.00390. The longitudinal polar modes that screen most lie between 12 and 33 meV.", "Electrons: the conductivity mass is 0.95, and α uses ⟨√m⟩² = 0.96. Summed over the polar modes, α is 0.11, and with a mean phonon of 18 meV the length √(ħ/2mω) is 15.0 Å. The polaron is bound by 1.9 meV, and its mass is 0.97. None of these numbers for the electrons counts as a value, since in r²SCAN+rVV10 another valley, or a flat stretch of the band, lies within 0.05 eV of their edge, and the model leaves that out.", "Holes: the conductivity mass is 0.54, and α uses ⟨√m⟩² = 0.48, over 3 bands. Summed over the polar modes, α is 0.08, and with a mean phonon of 18 meV the length √(ħ/2mω) is 21.3 Å. The polaron is bound by 1.4 meV, and its mass is 0.54. By direction and band, the masses run from about 0.30 to 1.4 or more, so one mass stands for them only roughly.", "With so narrow a calculated gap, ε∞ and a light band's mass can be far off, and the polarons' values with them."]}, "run_times": {"this_property": ["r²SCAN+rVV10 finite-difference Γ-point phonons with their ground state (16 atoms, 54 k-points): 6.2 min on 4 vCPUs (AMD EPYC 9R45).", "r²SCAN DFPT permittivity and Born charges with their ground state (16 atoms, 54 k-points, further k-points of its own for the field's response): 69 s on 16 vCPUs (Intel Xeon).", "r²SCAN+rVV10 single point with band energies, 2 runs (16 atoms, 24 k-points, bands at 49 k-points): 21 to 26 s each on 16 vCPUs (Intel Xeon).", "r²SCAN+rVV10 single point with band energies, 3 runs (16 atoms, 24 k-points): from 27 s (bands at 1 k-point) to 51 s (bands at 14 k-points) on 4 vCPUs (Intel Xeon), summing to 1.9 min.", "Together these used 63 vCPU-minutes."]}}